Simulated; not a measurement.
{"formula": "Y2FeIrGa4", "space_group": "Amm2", "property": "magnetic ground state among collinear orders", "method": {"name": "r²SCAN", "program": "dft", "known_error": "On metals of V to Ni other than oxides and halides in our tests, it told rightly whether a magnet has a net moment or is an antiferromagnet in 82 of 96, made strong magnets' net moments 14% too large on average, and gave moments to 13 of 22 that have no magnetic order. Its competing phases and elements may have used any of our builds. Put on one zero, their energies agreed within 0.13 meV per atom in nine of ten, but about one magnetic run in fifty ended in another state."}, "notes": ["The moments are spins alone, and a site's is that within a sphere whose radius is about 0.4 of its atom's shortest bond.", "A label such as Y1 counts that element's sites, in the structure's order.", "The values with spin–orbit coupling rest on a further run, with no atom moved and the spins started along c. All the others leave it out.", "r²SCAN puts the magnetic metals Cr, Fe and Co too low in energy beside many of their compounds, so one that has been made can seem unstable, most of all where that element is among its competing phases.", "Plain r²SCAN's moments in the antiferromagnetic metals that we tested were about right where the measured ones are large, but 1 to 2 μB too high where those are about 2 μB or less. Plain r²SCAN also gives moments, small or large, to many metals that have no magnetic order."], "caution": "Some of these results are doubtful; see the notes after them.", "structure": {"cell": {"a": 6.619, "b": 4.238, "c": 10.286}, "sites": [["Y", "2a", 0, 0, 0], ["Y", "2b", 0.5, 0, 0.1605], ["Fe", "2a", 0, 0, 0.2871], ["Ir", "2b", 0.5, 0, 0.876], ["Ga", "4c", 0.1919, 0, 0.7154], ["Ga", "4c", 0.3025, 0, 0.4455]], "relaxed_in": "r²SCAN", "starting_structure": "a calculated one from the Open Quantum Materials Database"}, "values": {"magnetic_order": "antiferromagnetic", "kind_of_order_is_decided_in_this_method": true, "net_moment_μB_per_formula_unit": 0.0, "site_moments_μB": {"Y1": [0.04, -0.04], "Fe": [2.66, -2.66]}, "with_spin_orbit": {"sizes_of_spin_moments_μB": {"Fe": 2.66}}, "without_it_on_the_same_k_points": {"sizes_of_spin_moments_μB": {"Fe": 2.67}}, "list_of_orders": [{"order": "the ground state's order (spins opposed in none of the Fe–Fe pairs at 4.23 Å, none at 5.56 Å and all at 6.64 Å)", "energy_meV_per_magnetic_atom": -18.9}, {"order": "parallel spins", "energy_meV_per_magnetic_atom": 0}, {"order": "spins opposed in all of the Fe–Fe pairs at 4.23 Å, half at 5.56 Å and all at 6.64 Å", "energy_meV_per_magnetic_atom": 2.3}, {"order": "spins opposed in none of the Fe–Fe pairs at 4.23 Å, all at 5.56 Å and all at 6.64 Å", "energy_meV_per_magnetic_atom": 3.0}]}, "ground_state": {"method": "r²SCAN", "program": "dft", "energy_above_hull_meV_per_atom": 94}, "notes_on_the_results": {"notes": ["By their coarse meshes of k-points, the list's energies can be several meV off.", "Spins are parallel out to 5.56 Å, and opposed in all of the Fe–Fe pairs at 6.62 Å and in all at 7.86 Å. The spins form alternating (100) layers, 6.6 Å apart.", "This is the lowest state found from seven collinear starts. The list's distances and energies, per Fe, are from rougher runs with fewer k-points, on the structure relaxed from parallel spins. With the two compared states relaxed and with the full k-points, this state lies 17.9 meV per Fe below parallel spins. The list leaves out further states, from +3.5 up."]}}